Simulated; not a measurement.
{"formula": "HfZr3", "space_group": "Pmm2", "property": "relaxed structure and formation energy", "method": {"name": "r²SCAN", "program": "dft", "known_error": "On alloys and other crystals with few anions or none in our tests, it missed measured formation enthalpies by 0.05 eV per atom and volumes by 1.5% on average. Its competing phases and elements may have used any of our builds. Put on one zero, their energies agreed within 0.13 meV per atom in nine of ten, but about one magnetic run in fifty ended in another state."}, "notes": ["A learned potential took the relaxation's first steps, and DFT finished it. No distortion of lower symmetry was looked for, except any that an order of spins or orbitals brings, so the crystal may be unstable against one.", "The values with spin–orbit coupling rest on a further run, with no atom moved. All the others leave it out.", "The hull is built from a list of measured and predicted phases of these elements, in the same method. Most of those were relaxed by a learned potential and then loosely by DFT, which in a few left the potential's cell as it was.", "In our tests the cohesive energies of 22 transition metals missed by 0.4 eV per atom on average, and a compound carries its elements' errors in proportion.", "The states at the Fermi level are averaged over about 0.1 eV.", "A label such as Zr1 counts that element's sites, in the structure's order.", "The formation energy is relative to hcp Hf and ω-Zr (lower in r²SCAN than its usual form)."], "structure": {"cell": {"a": 3.234, "b": 5.126, "c": 5.601}, "sites": [["Hf", "1a", 0, 0, 0], ["Zr", "1b", 0, 0.5, 0.3325], ["Zr", "1c", 0.5, 0, 0.5002], ["Zr", "1d", 0.5, 0.5, 0.8356]], "relaxed_in": "r²SCAN", "before_relaxation": {"source": "a calculated one from the Alexandria database", "space_group": "Pmm2", "cell": {"a": 3.226, "b": 5.141, "c": 5.583}, "sites": [["Hf", "1a", 0, 0, 0], ["Zr", "1b", 0, 0.5, 0.3339], ["Zr", "1c", 0.5, 0, 0.5006], ["Zr", "1d", 0.5, 0.5, 0.8366]]}}, "values": {"formation_energy_eV_per_atom": 0.012, "energy_above_hull_meV_per_atom": 35, "cohesive_energy_eV_per_atom": 5.85, "band_gap_eV": 0.0, "states_at_fermi_level_per_eV_per_atom": 0.71, "unenhanced_sommerfeld_coefficient_mJ_per_K2_per_mol_of_atoms": 1.67, "density_g_per_cm3": 8.09, "volume_Å3_per_atom": 23.21, "magnetic_order": "none", "formation_energy_with_spin_orbit_eV_per_atom": 0.011, "band_gap_with_spin_orbit_eV": 0.0, "states_at_fermi_level_with_spin_orbit_per_eV_per_atom": 0.72, "dimensions_of_bonding": 3, "is_polar": true, "nearest_neighbours_Å": {"Hf–Zr": 3.17, "Zr–Zr": 3.17}, "neighbours": {"Hf": "10 Zr (6 at 3.17 and 4 at 3.23 Å) and 2 Hf at 3.23 Å [anticuboctahedron]", "Zr1": "2 Hf at 3.17 Å and 10 Zr at 3.17 to 3.25 Å [anticuboctahedron]", "Zr2": "8 Zr (4 at 3.17, 2 at 3.18 and 2 at 3.23 Å) and 4 Hf at 3.23 Å [anticuboctahedron]", "Zr3": "4 Hf at 3.17 Å and 8 Zr at 3.18 to 3.25 Å [anticuboctahedron]"}, "lowest_mixture_of_other_formulas": [{"formula": "HfZr2", "space_group": "P6/mmm", "share_of_atoms": 0.75, "formation_energy_eV_per_atom": -0.03, "structure_is_from": "OQMD"}, {"formula": "Zr", "share_of_atoms": 0.25}], "energy_above_that_mixture_meV_per_atom": 35}, "notes_on_the_results": {"notes": ["Another structure of this formula, one from the Materials Project in space group P6_3/mmc, lies 1 meV per atom below the crystal, which counts as a tie, and has nearly the same volume.", "No lower state came from starting with parallel or opposed spins."]}, "run_times": {"relaxation_and_ground_state": ["The learned potential PET-MAD, first guess at the structure, which DFT may not use (4 atoms): 9 s on 4 vCPUs (Intel Xeon).", "r²SCAN single point, 11 runs (4 atoms): from 5 s (90 k-points, spin-polarised) to 17 s (320 k-points, spin-polarised, light settings) on 4 vCPUs, summing to 2.5 min.", "r²SCAN relaxation (4 atoms, 400 k-points, 4 steps): 9 s on 4 vCPUs (AMD EPYC).", "r²SCAN relaxation (4 atoms, 2,304 k-points, 5 steps): 20 s on 16 vCPUs (AMD EPYC).", "r²SCAN single point with band energies (4 atoms, 480 k-points, bands at 390 k-points): 21 s on 4 vCPUs (Intel Xeon).", "r²SCAN single point with density of states (4 atoms, 1,650 k-points): 33 s on 4 vCPUs (Intel Xeon).", "r²SCAN+SOC single point with density of states (4 atoms, 1,650 k-points): 28 s on 16 vCPUs (AMD EPYC).", "Together these used 28 vCPU-minutes."]}}